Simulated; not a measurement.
{"formula": "CsPbI3", "space_group": "Pnma", "property": "the band gap in LAK, TASK, mTASK or HLE17, semilocal stand-ins for a hybrid", "method": {"name": "a meta-GGA made for gaps, starting from the crystal as relaxed in r²SCAN+rVV10", "program": "VASP 6.6.1", "settings": {"functional": "mTASK"}, "run_in": "mTASK", "in_general": "Each meta-GGA is self-consistent on the ground state's structure and magnetic order, without spin–orbit coupling. Against measured gaps, our mean signed errors for s–p semiconductors and for insulators over 4.5 eV were: TASK +0.1 and −0.5 eV, mTASK +0.4 and +0.5, LAK −0.2 and −2.4, HLE17 −0.3 and −1.7, and r²SCAN −0.6 and −2.5. All were low for oxides with empty d shells, and TASK averaged −0.7 in oxides and fluorides. VASP gives the levels, and our own scripts find the band edges. Any check in GPAW calls Libxc through a wrapper of our own for LAK and HLE17, and makes some of its PAW files afresh.", "caveats": ["With Tl, Pb or Bi, mTASK's gaps lay 1.0 eV over the measured ones on average in our six tests, partly for want of spin–orbit coupling.", "Two forms have this group. This is the black perovskite, and the yellow form is calculated apart."]}, "notes": ["With Tl, Pb or Bi, mTASK's gaps lay 1.0 eV over the measured ones on average in our six tests, partly for want of spin–orbit coupling."], "values": {"band_gap_in_mTASK_in_eV": 3.02, "excess_of_the_least_direct_gap_over_the_band_gap_in_mTASK_in_eV": 0}, "structure": {"cell": {"a": 9.057, "b": 12.462, "c": 8.275}, "sites": [["Cs", "4c", 0.09, 0.25, 0.4608], ["Pb", "4a", 0, 0, 0], ["I", "4c", 0.4975, 0.25, 0.5826], ["I", "8d", 0.1898, 0.5392, 0.6788]], "relaxed_in": "r²SCAN+rVV10", "starting_structure": "a measured one from the Crystallography Open Database"}, "notes_on_the_results": {"notes": ["Band gap in mTASK, by VASP, on the structure that r²SCAN+rVV10 gave: 3.02 eV, direct, at Γ.", "Band gap in r²SCAN+rVV10 itself, by our DFT code in the ground state: 2.06 eV, direct, at Γ."]}, "run_times": {"this_calculation": ["VASP, mTASK ground state and band-edge search (20 atoms, 18 k-points): 19 min on 16 vCPUs (AMD EPYC)."]}}